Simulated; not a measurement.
{"formula": "RhSe4", "space_group": "P2_1/c", "property": "orbital make-up of the electronic states", "method": {"name": "r²SCAN+rVV10, with Löwdin's projections of the states", "program": "our DFT code", "known_error": "In our tests on 61 crystals, our DFT code and VASP agreed within 0.05 eV on a centre and 1 point on a share nine times in ten, but another choice of orbitals often changes a share by 10 to 60% of itself, and typically moves a centre by 0.1 eV, or by 0.3 for an early metal's d and 0.7 for a metal's p."}, "notes": ["Our DFT code projects the states on free atoms' orbitals, made orthogonal by Löwdin's method, and our own script averages over energy, so counts and shares are approximate.", "A shell's centre is the mean energy of the middle 80% of its filled states, over all its element's atoms, and its marks are the means around their 10% and 90% points. Its count includes its share of the bonds, so a formally empty shell has one too.", "Energies are from the Fermi level, and states are counted down to −12 eV, or −17 for Se 4p. A shell may have gaps between its marks, so its centre is a mean and needn't be a level. Weight in a distant band can pull a mark far out, and the centre too.", "Densities of states are of both spins, and are converged to about 5%, except beside narrow peaks and in dips. Those at the Fermi level are averaged over about 0.1 eV, so beside a steep edge they take in its tail.", "The rest of the states lies in shells that aren't named, such as most elements' outer s, or in no orbital, as between the atoms. Most metals' empty p shells aren't projected on, so their neighbours' counts and shares take in part of that weight.", "These states are calculated without spin–orbit coupling, which would split Se 4p."], "values": {"filled_shells": {"Rh 4d": {"electrons_per_atom": 8.0, "centre_eV": -2.91, "lower_mark_eV": -5.3, "upper_mark_eV": -1.1}, "Se 4p": {"electrons_per_atom": 4.1, "centre_eV": -3.28, "lower_mark_eV": -6.5, "upper_mark_eV": -0.7}}, "states_at_the_fermi_level_per_eV_per_atom": 0.49, "mean_states_per_eV_per_atom_in_ranges_from_the_fermi_level": {"−1.5 to 0 eV": 0.73, "−0.3 to 0 eV": 0.53, "0 to 0.3 eV": 0.39, "0 to 1.5 eV": 0.27}, "shares_at_the_fermi_level_percent": {"Se 4p": 81, "Rh 4d": 16, "the rest": 3}, "states_at_the_fermi_level_per_eV_per_atom_of_its_element": {"Rh 4d": 0.39, "Se 4p": 0.5}}, "structure": {"cell": {"a": 6.663, "b": 4.92, "c": 6.766, "beta": 89.72}, "sites": [["Rh", "2a", 0, 0, 0], ["Se", "4e", 0.1945, 0.1942, 0.2757], ["Se", "4e", 0.2849, 0.6891, 0.9688]], "relaxed_in": "r²SCAN+rVV10", "starting_structure": "a calculated one from the Alexandria database"}, "ground_state": {"method": "r²SCAN+rVV10", "program": "our DFT code", "energy_above_hull_meV_per_atom": 75, "magnetic_order": "none"}, "notes_on_the_results": {"notes": ["Within 1.5 eV of the Fermi level the density of states, per eV and atom and averaged over about 0.1 eV, is highest (1.04) at the lower end of that range. Within 1.5 eV of the Fermi level it is lowest (0.019) at +0.90 eV."]}, "run_times": {"this_property": ["Our DFT code, r²SCAN+rVV10 single point with density of states (10 atoms, 252 k-points, 1,400-point k-mesh for the density of states): 28 s on 16 vCPUs (AMD EPYC)."]}}